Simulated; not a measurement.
{"formula": "ZnMnSiO4", "space_group": "Cmcm", "property": "electric field gradients and quadrupole couplings", "method": {"name": "r²SCAN+U (U = 1.7 eV on Mn)", "program": "dft", "known_error": "In our tests on 74 crystals, none a known magnet or with a U, 83 quadrupole couplings lay typically 10% from the measured ones, but small ones can be far off, and in four salts with nearly degenerate d orbitals Fe's Mössbauer splittings were mostly 1.6 to 3 times too large."}, "notes": ["The gradients are for atoms at rest. Vzz is the tensor's principal value of largest size. A coupling is the size of eQVzz/h, for the isotope's tabulated quadrupole moment Q (Stone, IAEA, INDC(NDS)-0833, 2021). A site's number counts its element's sites in the structure's order.", "The gradients are those of the magnetic state, whose order, uneven filling of the orbitals or slight distortion can give a site a gradient or an asymmetry that the structure's symmetry forbids. Where it makes a site's atoms differ, the largest is given. An NQR line leaves out the hyperfine field of that order, which would split it.", "The remaining notes are on the crystal's structure and ground state.", "In our tests on oxides of divalent Mn or Ni, the gap in r²SCAN with a U was mostly too narrow, by up to 1.8 eV.", "r²SCAN+U can choose the wrong magnetic order, or give one to a crystal that really has none."], "caution": "Some of these results are doubtful; see the notes after them.", "values": {"sites": {"Zn": {"Vzz_1e21_V_per_m2": -8.24, "asymmetry": 0.86, "isotope": "67Zn", "quadrupole_coupling_size_MHz": 24.3, "highest_NQR_line_MHz": 6.58}, "Mn": {"Vzz_1e21_V_per_m2": 2.35, "asymmetry": 0.51, "Vzz_axis": "along c", "isotope": "55Mn", "quadrupole_coupling_size_MHz": 18.7, "highest_NQR_line_MHz": 5.37}, "Si": {"Vzz_1e21_V_per_m2": 1.19, "asymmetry": 0.39}, "O1": {"Vzz_1e21_V_per_m2": -7.15, "asymmetry": 0.73, "isotope": "17O", "quadrupole_coupling_size_MHz": 4.42, "highest_NQR_line_MHz": 1.22}, "O2": {"Vzz_1e21_V_per_m2": 4.23, "asymmetry": 0.96, "isotope": "17O", "quadrupole_coupling_size_MHz": 2.62, "highest_NQR_line_MHz": 0.697}}}, "structure": {"cell": {"a": 5.738, "b": 8.728, "c": 6.126}, "sites": [["Zn", "4c", 0, 0.3364, 0.25], ["Mn", "4a", 0, 0, 0], ["Si", "4c", 0, 0.6446, 0.25], ["O", "8f", 0, 0.2467, 0.5349], ["O", "8g", 0.2237, 0.5247, 0.25]], "relaxed_in": "r²SCAN+U (U = 1.7 eV on Mn)", "starting_structure": "a calculated one from the Alexandria database"}, "ground_state": {"method": "r²SCAN+U", "program": "dft", "energy_above_hull_meV_per_atom": 28, "magnetic_order": "antiferromagnetic"}, "notes_on_the_results": {"notes": ["By Löwdin's projections, Mn's d orbitals hold 5.22 electrons, and dxy + dx²−y² − (dxz + dyz)/2 − dz² is +0.01, with z along the axis of Vzz. These counts move charge from anions to cations, so they compare only between sites with like neighbours, and to about 0.03 electron. A positive imbalance makes Vzz more positive, but uneven p orbitals, which aren't counted, often outweigh it.", "Where the asymmetry is near 1, Vzz's sign and axis say little."]}, "run_times": {"this_property": ["r²SCAN+U single point with electric field gradients (14 atoms, 294 k-points, spin-polarised): 36 s on 16 vCPUs (AMD EPYC).", "r²SCAN+U single point (14 atoms, 294 k-points, spin-polarised): 16 s on 16 vCPUs (AMD EPYC).", "Together these used 14 vCPU-minutes."]}}